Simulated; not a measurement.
{"formula": "Nb3Cu4Si4", "space_group": "Immm", "property": "plasma frequency and Fermi velocity", "method": {"name": "r²SCAN", "program": "The DFT code and BoltzTraP2 26.3.1", "known_error": "In our tests on 28 metals, its plasma frequencies missed the measured ones by 13% in the median and were mostly too high, most of all in the magnets Fe and FeSn, at 1.7 and 2.6 times the measured."}, "notes": ["BoltzTraP2 interpolated the bands from 639 irreducible k-points. The sums over the Fermi surface are at 300 K, without spin–orbit coupling. The plasma frequency is Drude's, unscreened. All electrons are taken to have one mean free path λ, which isn't calculated. Correlations that make electrons heavier are left out."], "values": {"plasma_frequency_eV": 2.73, "rms_fermi_velocity_1e5_m_per_s": 3.47, "resistivity_times_mean_free_path_1e-16_ohm_m2": 24.2, "lowest_plasma_frequency_eV": 2.11, "highest_plasma_frequency_eV": 3.52, "resistivity_times_mean_free_path_along_best_axis_1e-16_ohm_m2": 15.0, "resistivity_times_mean_free_path_along_worst_axis_1e-16_ohm_m2": 39.9}, "structure": {"cell": {"a": 3.713, "b": 6.421, "c": 12.651}, "sites": [["Nb", "2a", 0, 0, 0], ["Nb", "4j", 0.5, 0, 0.3828], ["Cu", "8l", 0, 0.308, 0.3286], ["Si", "4h", 0, 0.1928, 0.5], ["Si", "4i", 0, 0, 0.2206]], "relaxed_in": "r²SCAN", "starting_structure": "a calculated one from the Alexandria database"}, "ground_state": {"method": "r²SCAN", "program": "dft", "energy_above_hull_meV_per_atom": 97, "magnetic_order": "none"}, "notes_on_the_results": {"notes": ["The plasma frequency is 3.52 eV along a, 2.35 along c and 2.11 along b, with a root mean square of 2.73. On their own k-mesh, these sums have 0.33 states per eV and atom at the Fermi level.", "The resistivity times λ is 15.0 × 10⁻¹⁶ Ω m² along a, 31.0 along c and 39.9 along b, with a harmonic mean of 24.2."]}, "run_times": {"this_property": ["r²SCAN single point with band energies, 5 runs (11 atoms, 288 k-points): from 4 s (bands at 98 k-points) to 31 s (bands at 320 k-points) on 16 vCPUs, summing to 76 s.", "BoltzTraP2, band interpolation and Boltzmann transport, 3 runs (11 atoms, 5 bands): from 3 s (98 irreducible k-points) to 5 s (639 irreducible k-points) on 4 vCPUs (AMD EPYC), summing to 11 s.", "Together these used 21 vCPU-minutes."]}}